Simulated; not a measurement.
{"formula": "SbI3Cl8", "space_group": "P-1", "property": "Bader charges", "method": {"name": "r²SCAN+rVV10, with Bader's analysis of the density", "program": "our DFT code", "known_error": "In our tests on over 100 crystals, our DFT code's and VASP's mean charges of an element differed by 0.01 e in the median, and by about 0.3 e at most, in perchlorates, where our DFT code's match a calculation with all the electrons."}, "notes": ["Sites are numbered by element in the order of the structure's list, and are given only where an element's atoms differ by 0.05 e or more.", "A Bader charge is not an oxidation state: in a salt it's usually smaller, and in an alloy it also counts how the atoms share the space.", "Our own script averages the atoms' charges, and gives any maximum of the density on a bond between two like atoms of a non-metal or metalloid to those atoms.", "The values leave out spin–orbit coupling.", "The remaining notes are on the crystal's structure and ground state.", "The gap of a halide in r²SCAN+rVV10 is typically 25 to 35% too narrow, by our tests."], "values": {"mean_charges_e": {"Sb": 2.34, "I": 0.46, "Cl": -0.46}, "charges_of_unlike_sites_e": {"I1": 0.13, "I2": 0.62, "Cl1": -0.5, "Cl2": -0.48, "Cl3": -0.52, "Cl4": -0.36}, "mean_basin_volumes_Å3": {"Sb": 12.4, "I": 37.2, "Cl": 30.3}}, "structure": {"cell": {"a": 7.024, "b": 7.021, "c": 7.689, "alpha": 88.47, "beta": 82.91, "gamma": 82.08}, "sites": [["Sb", "1a", 0, 0, 0], ["I", "1g", 0, 0.5, 0.5], ["I", "2i", 0.3428, 0.2669, 0.3263], ["Cl", "2i", 0.114, 0.9662, 0.6997], ["Cl", "2i", 0.1711, 0.2819, 0.0099], ["Cl", "2i", 0.2789, 0.7927, 0.0698], ["Cl", "2i", 0.5011, 0.2548, 0.5814]], "relaxed_in": "r²SCAN+rVV10", "starting_structure": "a measured one from the Crystallography Open Database"}, "ground_state": {"method": "r²SCAN+rVV10", "program": "our DFT code", "energy_above_hull_meV_per_atom": 0, "magnetic_order": "none"}, "run_times": {"this_property": ["Our DFT code, r²SCAN+rVV10 single point with Bader charges (12 atoms, 120 k-points): 16 s on 16 vCPUs (AMD EPYC)."]}}